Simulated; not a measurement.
{"formula": "In2CrTiF8", "space_group": "P-1", "property": "refractive index and optical absorption", "method": {"name": "r²SCAN+U+rVV10 by independent particles, moved to HSE06's gap, without excitons, local fields, phonons or spin–orbit coupling", "program": "dft", "known_error": "We have no test on magnets, and in our tests on 54 other crystals with direct gaps over 1.2 eV, it missed the refractive index measured below the gap by 3% on average."}, "notes": ["In a magnet one shift for all transitions is crude, and those within an ion's own shell, which colour many such crystals, are missing.", "Spin–orbit coupling, which is left out, may change the gap and this spectrum.", "The onsets share the error of HSE06's gap. In our tests on 44 magnetic insulators of 3d metals, HSE06 missed the measured gap, mostly an edge of absorption, by 0.7 eV on average, and was usually too wide.", "The remaining notes are on the crystal's structure and ground state.", "In our tests on five chlorides and bromides, the gap in r²SCAN with a U was up to 1.5 eV too narrow. We have tested no fluoride, whose gap may be several eV too narrow.", "r²SCAN+U+rVV10 can choose the wrong magnetic order, or give one to a crystal that really has none."], "caution": "The crystal's structure or ground state is in some doubt; see the notes after the results.", "values": {"refractive_index_at_long_wavelengths": 1.95, "electronic_permittivity": 3.78, "refractive_index_at_589_nm": 2.07, "refractive_index_at_589_nm_by_polarisation": {"nearly perpendicular to the ac plane": 1.93, "at 16° from a": 2.04, "at 13° from c": 2.23}, "birefringence_at_long_wavelengths": 0.19, "birefringence_at_589_nm": 0.308, "abbe_number": null, "onset_of_direct_absorption_at_1_per_μm_eV": 2.62, "onset_above_band_gap_eV": 0.12, "onset_of_direct_absorption_at_10_per_μm_eV": 2.82, "direct_absorption_at_589_nm_per_μm": 0, "efficiency_of_an_ideal_solar_cell_0.5_μm_thick_by_direct_absorption_percent": 10.3}, "structure": {"cell": {"a": 5.033, "b": 7.09, "c": 5.421, "alpha": 106.63, "beta": 89.7, "gamma": 111.28}, "sites": [["In", "2i", 0.2744, 0.4983, 0.2421], ["Cr", "1d", 0.5, 0, 0], ["Ti", "1b", 0, 0, 0.5], ["F", "2i", 0.2162, 0.7213, 0.9373], ["F", "2i", -0.0047, 0.7203, 0.4334], ["F", "2i", 0.3666, 0.0867, 0.3315], ["F", "2i", 0.2366, 0.0831, 0.8422]], "relaxed_in": "r²SCAN+U+rVV10 (U = 1 eV on Cr and 1.4 eV on Ti)", "starting_structure": "a calculated one from the Alexandria database"}, "ground_state": {"method": "r²SCAN+U+rVV10", "program": "dft", "energy_above_hull_meV_per_atom": 0, "magnetic_order": "antiferromagnetic"}, "notes_on_the_results": {"notes": ["Every transition is moved up by 0.74 eV, which makes the least direct gap 2.51 eV, as in HSE06. That is also its band gap.", "The transition across r²SCAN+U+rVV10's least direct gap is weak: its Kane energy 2|p|²/m is 0.04 eV, as a mean over polarisations. The first transition at that point whose mean Kane energy is 1 eV or more lies 0.87 eV higher.", "Some polarisation reaches 1 per μm at 2.57 eV, and at 3.01 eV all of them do, a spread of 0.44 eV. The first polarisation lies at 35° from c and the last at 8° from b, 74° apart.", "Up to 10 eV, the mean ε₂, smoothed, has peaks of 1.0 at 2.8 eV, 4.3 at 4.3 eV, 4.4 at 7.0 eV and 2.6 at 9.2 eV.", "The mean index rises by 0.1853 from 656 to 486 nm, for an Abbe number of 5.8, which doesn't count, since the crystal absorbs at or near those wavelengths.", "Sunlight (AM1.5G) offers 6.1 mA/cm² above the band gap of 2.51 eV, of which a film 500 nm thick on a mirror, with no reflection at its front, absorbs 5.1. With only the radiative loss of a perfect absorber with that gap, a film's efficiency would be 10.3%.", "The remaining notes are on the crystal's structure and ground state.", "The crystal's strongest bonds, judged by their lengths, formed layers before its relaxation, and now form a three-dimensional network."]}, "run_times": {"this_property": ["HSE06 single point with band energies (24 atoms, 3×3×3 k-mesh, bands at 8 k-points, spin-polarised): 90 s on 16 vCPUs (AMD EPYC).", "r²SCAN+U+rVV10 single point with independent-particle optics, 2 runs (24 atoms, 120 k-points, spin-polarised): 77 s (1 k-point for the optics, 55 empty bands) and 47 min (93 empty bands) on 16 vCPUs (AMD EPYC).", "Together these used 13 vCPU-hours."]}}